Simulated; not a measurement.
{"property": "how strain changes a hop's barrier", "host": "quartz-type GeO2", "formula": "GeO2", "defect": "an interstitial Br", "symbol": "Br_i", "method": "Plane-wave PAW DFT, in a supercell of 126 sites with one k-point away from Γ, Gaussian smearing of 0.01 eV and no symmetry, at 0 K and without vibrations, dispersion or spin–orbit coupling. The starts are the lowest form and the highest saddle of the lowest path for long-range travel that a search with elastic bands had found in r²SCAN, without strain and with an older build. r²SCAN relaxed the atoms to 0.005 eV/Å without strain, and to 0.01 at each strain of the series. The saddle, to twice those forces, came from a minimum-mode search that tested its curvature and order once but not its ends, and was mostly followed by relaxations across that mode and our own Newton steps along it. HSE06 and PBEsol each moved the atoms again, without strain. Each method has its own lattice and elastic constants, and its cutoff's middle is 570 eV in r²SCAN, 510 eV in HSE06 and 510 eV in PBEsol. Each relaxed cell was searched for lower electronic states. A strained one starts from the unstrained structure and magnetic order, so another form may come lower under strain. Dipoles come from the stress less the perfect supercell's, averaged over the defect's own symmetry. Charged formation energies have Kumagai and Oba's correction, with r²SCAN's static permittivity and its slope in the strain. Their dipoles take the band edge's own slope, in place of the program's estimated offset. A barrier is a plain difference of energies.", "known_error": "This kind missed its check against measurements. The main methods missed five measured migration volumes, all small, by 93% of their mean size on average. Only one was in a host with a gap, germanium, where r²SCAN has the right sign but over twice the size. No saddle's anisotropy was checked. A migration volume can depend on the supercell's size, mostly in oxides and Ge. In r²SCAN a larger supercell changed 13 of 77 migration volumes by over 10% and 0.5 Å³, with a median of 19% among those. Ten of them were among the 32 in oxides, and two among the five in Ge.", "definitions": "Strain and stress are positive in tension. The conventional cell's a lies along x and its b in the plane of x and y, and tensors are listed as xx, yy, zz, yz, xz and xy. The elastic dipole is minus the formation energy's slope in the strain, with the atoms' chemical potentials fixed. The relaxation volume is that energy's slope in the pressure, where 1 Å³ is 6.24 meV/GPa. It's the crystal's change of volume at a fixed number of sites. An atom's listed neighbours are only its nearest, and may leave out bonds that are over about a tenth longer. A charged defect's values depend on where its electrons go, and have the Fermi level tied to the valence band's top unless they name the conduction band. Where a strain splits either edge, dipoles and slopes take its mean. The barrier is the saddle's energy over the lowest form's, which needn't lie beside it, and leaves out the defect's formation. The migration dipole is the saddle's less the mean over the lowest form's orientations, and a positive migration volume means that pressure raises the barrier. Under biaxial strain the crystal is a film on the named plane with a free face, and under uniaxial stress a bar along the named direction with free sides, both by linear elasticity. Slopes are for the printed orientation under each equivalent plane or direction. The series takes at each sign the one that lowers the energy most, as if the defect could turn, and does so for the form and the saddle separately, so it gives the easiest copy of this hop, which needn't be enough for long-range travel. The barrier's slopes hold only while a strain splits the lowest form's orientations by less than kT.", "notes": ["This charge needn't be the stable one at a given Fermi level.", "Without strain, one such path runs only along one line, or any equivalent one, and the search found none as low that spreads further."], "host_crystal": {"space_group": "P3_121", "a_b_c_Å": {"r²SCAN": [4.987, 4.987, 5.675], "HSE06": [5.066, 5.066, 5.698], "PBEsol": [4.989, 4.989, 5.691]}, "volume_per_atom_Å3": {"r²SCAN": 13.58, "HSE06": 14.07, "PBEsol": 13.63}, "bulk_modulus_GPa": {"r²SCAN": 40, "HSE06": 37, "PBEsol": 36}, "elastic_constants_in_r²SCAN_GPa": {"C11": 62, "C12": 24, "C13": 25, "C33": 111, "C44": 34, "C66": 19}, "band_gap_eV": {"r²SCAN": 4.22, "HSE06": 5.51, "PBEsol": 3.38}, "gap_under_pressure_meV_per_GPa": {"r²SCAN": 41.7, "HSE06": 56.0, "PBEsol": 31.1}}, "lowest_form": {"charge": 1, "net_spin_μB": 0, "structure_in_r²SCAN": {"point_group_within_0.1_Å": "2", "in_words": "One Br lies between the sites, with 2 O at 2.04 Å. The host's other largest moves are O by 0.32 Å and O by 0.31 Å.", "nearest_atoms_Å": ["Br 0.00 0.00 0.00", "O 1.78 0.92 0.37", "O -1.69 -1.09 -0.35"]}, "Bader_charges_and_volumes_in_r²SCAN": "Br +0.35 e and 21.9 Å³; the perfect host's Ge +2.56 e and 7.6 Å³; the perfect host's O -1.28 e and 16.6 Å³", "elastic_dipole_eV": {"r²SCAN": [7.3, 6.4, 6.5, -0.9, -1.6, 0.8], "HSE06": [6.2, 5.3, 5.2, -0.9, -1.5, 0.8], "PBEsol": [6.4, 5.5, 5.9, -0.8, -1.4, 0.8]}, "relaxation_volume_Å3": {"r²SCAN": 27.3, "HSE06": 24.3, "PBEsol": 26.4}, "relaxation_volume_with_the_Fermi_level_at_the_conduction_band_Å3": {"r²SCAN": 33.9, "HSE06": 33.3, "PBEsol": 31.4}}, "saddle": {"charge": 1, "net_spin_μB": 0, "structure_in_r²SCAN": {"point_group_within_0.1_Å": "1", "in_words": "One Br lies between the sites, with 1 O at 1.95 Å. The host's other largest moves are O by 0.53 Å, Ge by 0.52 Å, O by 0.51 Å and O by 0.48 Å.", "nearest_atoms_Å": ["Br 0.00 0.00 0.00", "O 1.17 1.31 0.84", "O -2.40 -0.94 -0.01", "O 0.33 2.02 -1.92", "Ge -1.75 -2.52 -0.39", "O -2.51 -3.19 -1.77"]}, "Bader_charges_and_volumes_in_r²SCAN": "Br +0.34 e and 22.9 Å³", "elastic_dipole_eV": {"r²SCAN": [8.1, 9.9, 7.5, -2.4, 2.4, 3.2], "HSE06": [7.1, 8.8, 6.5, -1.8, 2.0, 3.0], "PBEsol": [6.9, 8.6, 6.5, -2.3, 2.0, 2.8]}, "relaxation_volume_Å3": {"r²SCAN": 35.1, "HSE06": 33.0, "PBEsol": 33.4}, "relaxation_volume_with_the_Fermi_level_at_the_conduction_band_Å3": {"r²SCAN": 41.8, "HSE06": 42.0, "PBEsol": 38.4}}, "hop": {"largest_moves_between_its_ends": "Br by (0.8, -0.5, -1.9) Å", "barrier_eV": {"r²SCAN": 0.98, "HSE06": 0.91, "PBEsol": 0.95}, "migration_dipole_eV": {"r²SCAN": [1.2, 3.1, 1.0, -2.4, 2.4, 3.2], "HSE06": [1.3, 3.0, 1.4, -1.8, 2.0, 3.0], "PBEsol": [0.9, 2.6, 0.6, -2.3, 2.0, 2.8]}, "migration_volume_Å3": {"r²SCAN": 7.9, "HSE06": 8.7, "PBEsol": 7.0}, "slopes_of_the_barrier": {"meV_per_%_of_biaxial_strain": {"(0 0 1)": {"r²SCAN": -38, "HSE06": -37, "PBEsol": -33}}, "meV_per_%_of_strain_under_uniaxial_stress": {"[1 0 0]": {"r²SCAN": -1, "HSE06": -1, "PBEsol": 1}, "[1 1 0]": {"r²SCAN": -56, "HSE06": -55, "PBEsol": -49}, "[0 1 0]": {"r²SCAN": 18, "HSE06": 14, "PBEsol": 15}}}, "classical_rates_with_an_assumed_prefactor_of_1e13_per_s": {"at_400_°C": {"log10_of_hops_per_s": {"r²SCAN": 5.7, "HSE06": 6.2, "PBEsol": 5.9}, "factor_at_1_GPa_of_pressure": {"r²SCAN": 0.43, "HSE06": 0.39, "PBEsol": 0.47}, "range_of_the_methods_in_decades": 0.5}}}, "agreement_of_the_methods": "Each of the defect's volumes and slopes has 3 methods. Of the 8 that aren't close to zero, they agree on every sign, and their range is a median 12% of the largest size.", "series_in_r²SCAN": {"hydrostatic_pressure": {"volume_change_%": [-1.5, 0.0, 1.5], "pressure_GPa": [0.62, 0.0, -0.58], "lowest_form": {"mean_distance_from_Br_to_its_2_nearest_O_Å": [2.039, 2.041, 2.044]}, "saddle": {"mean_distance_from_Br_to_its_1_nearest_O_Å": [1.949, 1.946, 1.943]}, "barrier_eV": [1.01, 0.98, 0.951]}, "biaxial_strain_on_(0 0 1)": {"strain_%": [-2.0, -1.0, 0.0, 1.0, 2.0], "stress_GPa": [-1.6, -0.77, 0.0, 0.72, 1.4], "volume_change_per_unit_strain": 1.54, "lowest_form": {"mean_distance_from_Br_to_its_2_nearest_O_Å": [2.036, 2.039, 2.041, 2.043, 2.046]}, "saddle": {"mean_distance_from_Br_to_its_1_nearest_O_Å": [1.953, 1.949, 1.946, 1.943, 1.939]}, "barrier_eV": [1.058, 1.019, 0.98, 0.942, 0.905]}, "uniaxial_stress_along_[1 0 0]_unless_another_is_named": {"strain_%": [-1.0, 0.0, 1.0], "stress_GPa": [-0.51, 0.0, 0.51], "volume_change_per_unit_strain": 0.52, "lowest_form": {"direction": ["[0 1 0]", null, "[1 0 0]"], "mean_distance_from_Br_to_its_2_nearest_O_Å": [2.043, 2.041, 2.043]}, "saddle": {"direction": ["[0 1 0]", null, "[1 1 0]"], "mean_distance_from_Br_to_its_1_nearest_O_Å": [1.95, 1.946, 1.946]}, "barrier_eV": [0.974, 0.98, 0.931]}}, "run_times": ["r²SCAN relaxation and search for lower states of the perfect supercell, in the DFT code (126 atoms): 163 s on 8 vCPUs (AMD EPYC).", "r²SCAN relaxation and search for lower states, in the DFT code (127 atoms): 148 s on 8 vCPUs (AMD EPYC 9755).", "r²SCAN relaxations and searches for lower states under strain of the perfect supercell, in the DFT code, 5 runs (126 atoms): 282 to 510 s each on 8 vCPUs (AMD EPYC).", "r²SCAN relaxations and searches for lower states under strain, in the DFT code (127 atoms): 1,269 s on 8 vCPUs (AMD EPYC 9755).", "r²SCAN saddle search and search for lower states, in the DFT code (127 atoms): 709 s on 8 vCPUs (AMD EPYC 9755).", "r²SCAN saddle searches and searches for lower states under strain, in the DFT code (127 atoms): 1,386 s on 8 vCPUs (AMD EPYC 9755).", "HSE06 relaxation and search for lower states of the perfect supercell, in the DFT code (126 atoms): 28 s on one H200.", "HSE06 relaxation and search for lower states, in the DFT code (127 atoms): 27 s on one H100.", "HSE06 saddle search and search for lower states, in the DFT code (127 atoms): 42 s on one H100.", "PBEsol relaxation and search for lower states of the perfect supercell, in the DFT code (126 atoms): 83 s on 8 vCPUs (AMD EPYC).", "PBEsol relaxation and search for lower states, in the DFT code (127 atoms): 116 s on 8 vCPUs (AMD EPYC 9755).", "PBEsol saddle search and search for lower states, in the DFT code (127 atoms): 161 s on 8 vCPUs (AMD EPYC 9755)."]}